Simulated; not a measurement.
{"formula": "MgZnO2", "space_group": "Pmc2_1", "property": "point defect", "of": {"defect": "Al on Mg's site"}, "method": {"name": "r²SCAN supercell at one k-point, searched from several starting structures in PBEsol, corrected for its size, and set against HSE06's band edges, with the energies of the states that are stable or nearly so from a larger supercell of 160 atoms", "program": "VASP 6.6.1, with our DFT code for the band edges and the permittivity, and pydefect 0.10.1 for the correction", "known_error": "Twenty donors' levels were 0.15 eV from measured ones on average, but the seven deeper than 0.1 eV were 0.4 off and the worst 1.4; formation energies were 0.5 eV off for Schottky and Frenkel pairs, nearly all in halides, and a like calculation of neutral oxygen vacancies was 0.8 eV off; those tests had no larger supercell."}, "notes": ["Charges from +1 to −1 were calculated, in a supercell of 64 atoms whose images lie 10.0 Å apart. There, at one mean-value k-point, away from Γ, VASP relaxed ten defect structures with PBEsol, and then, with r²SCAN, the best at each charge that the defect held. A relaxation stops, often at its first step in the second functional, once it is predicted to gain under 4 meV more in the first or 8 meV in the second, and that gain is counted. One that runs out of steps may have up to 50 meV left. The size correction (after Kumagai and Oba) uses a static permittivity of 6.5 to 7.7 by axis.", "A DX centre isn't ruled out, since the search has missed that deep state of charge −1 in other such donors. Only the nearest neighbours are listed, so longer bonds may be left out. HSE06 often makes so wide a gap too narrow, by a few tenths of an eV or, in the widest, by over 2 eV, so levels may lie further from one edge or both than is given, and one just inside the true gap may be missed. The edges' error also passes into the formation energies of charged states, and of those with a shallow or localised carrier.", "The remaining notes are on the crystal's structure and ground state.", "The gap in r²SCAN is typically 20 to 30% too narrow, by our tests."], "caution": "Some of these results are doubtful; see the notes after them.", "values": {"host_band_gap_eV": 3.86, "stable_charges": [1, 0], "transition_levels": [{"charges": "+1/0", "above_valence_band_eV": 3.77, "below_conduction_band_eV": 0.08, "kind": "shallow donor"}], "formation_energy_with_fermi_level_at_valence_band_top_eV": {"+1": -3.01, "0": 0.77}, "formation_energy_with_fermi_level_in_mid_gap_eV": -1.08, "growth_for_these_energies": {"favours_the_defect": "most", "chemical_potentials_from_elements_at_0_K_eV": {"Al": -3.59, "Mg": -2.67}, "in_equilibrium_with": ["the phases into which the crystal would decompose, in its place", "elemental Zn", "solid ZnAl₂O₄ from the Materials Project"]}}, "structure": {"cell": {"a": 3.265, "b": 5.614, "c": 5.153}, "sites": [["Mg", "2a", 0, 0.1706, 0], ["Zn", "2b", 0.5, 0.3329, 0.5002], ["O", "2a", 0, 0.1638, 0.6163], ["O", "2b", 0.5, 0.3324, 0.1146]], "relaxed_in": "r²SCAN", "starting_structure": "an ordered model of a disordered alloy, made by putting other elements into a structure from the Materials Project or the Crystallography Open Database and relaxing it with the learned potential PET-OMat"}, "ground_state": {"method": "r²SCAN", "program": "our DFT code", "energy_above_hull_meV_per_atom": 51, "magnetic_order": "none"}, "notes_on_the_results": {"notes": ["Aligned by the mean electrostatic potential, HSE06's valence-band top lies 0.91 eV below r²SCAN's, and its conduction-band bottom 0.29 eV above r²SCAN's, whose gap is 2.66 eV with the supercell's settings. Unless it is said below, a deep level stays put while those edges move, so its depth changes by that edge's shift.", "With r²SCAN, VASP also relaxed the states that are stable or nearly so in a larger supercell, of 160 atoms whose images lie 13.1 Å apart, and corrected them likewise. That changed their energies by −0.01 eV at +1. The results include those changes, while the structures and any other state's energy are the first cell's. Counting from the valence-band top, the first cell alone gave (+1/0) shallow, about 0.084 eV from the conduction-band bottom by a hydrogen-like model.", "The level (+1/0) is shallow: no deeper state of its electron was found by a search that began in PBEsol, and a hydrogen-like model with a calculated band mass of 0.3 free-electron masses binds it by roughly 0.084 eV.", "At a charge of +1, it has 4 O at 1.79 Å, where Mg had 4 O at 1.97 Å.", "These energies put the crystal 51 meV per atom above its competing phases of other formulas, so it is taken as level with them, which narrows the chemical potentials' range or fixes them.", "O₂ is taken as no richer than at 1000 K and 1 bar, and all else is at 0 K. With the Fermi level less than 3.01 eV above the valence-band top its energy is below zero, so it would form until it had pushed the Fermi level back. No growth is in equilibrium with so unstable a crystal. Its own atoms' chemical potentials are on average 0.05 eV higher than those that are used, and one element's may be several times that, which would shift the formation energies, but not the levels.", "Another form of this crystal is 1 meV per atom lower, so this one may be unstable to a distortion that this supercell can't hold."]}, "run_times": {"this_property": ["Our DFT code, r²SCAN single point (8 atoms, 90 k-points): 12 s on 4 vCPUs (Intel Xeon).", "Our DFT code, HSE06 single point with band energies (8 atoms, 108 k-points, bands at 4 k-points): 38 s on 16 vCPUs (AMD EPYC).", "Our DFT code, r²SCAN single point with band energies (8 atoms, 250 k-points, bands at 4 k-points): 14 s on 4 vCPUs (Intel Xeon).", "Our DFT code, r²SCAN DFPT Γ-point phonons, permittivity and Born charges with their ground state (8 atoms, 160 k-points, further k-points of its own for the field's response): 16 s on 16 vCPUs (AMD EPYC).", "pydefect, finite-size charge corrections, 10 runs: 2 to 3 s each on 4 vCPUs (AMD EPYC), summing to 28 s.", "Its runs, timed or not, include those on the perfect crystal, and any on an element, but not those behind its hull of competing phases."]}}